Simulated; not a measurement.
{"formula": "CaGa2Se4", "space_group": "I422", "property": "spin–orbit splittings at the band edges", "method": {"name": "r²SCAN with spin–orbit coupling", "program": "dft", "known_error": "In our tests on 11 semiconductors with no atom heavier than tellurium, r²SCAN's split-off energies were typically 5% under the measured ones (in Carrier and Wei, arXiv:cond-mat/0403409), while its gaps are usually too narrow, and its spin splittings have had only one test against measurement (Sakano et al., arXiv:1205.3005)."}, "notes": ["The bands, and so the gap, were made self-consistent with spin–orbit coupling, with no atom moved.", "Coordinates of k are in the reciprocal axes of the conventional cell.", "The remaining notes are on the crystal's structure and ground state.", "The gap in r²SCAN+rVV10 is typically 20 to 30% too narrow, by our tests."], "structure": {"cell": {"a": 7.487, "c": 6.196}, "sites": [["Ca", "2a", 0, 0, 0], ["Ga", "4c", 0, 0.5, 0], ["Se", "8j", 0.1749, 0.6749, 0.25]], "relaxed_in": "r²SCAN+rVV10", "starting_structure": "a calculated one from the Alexandria database"}, "values": {"r²SCAN_gap_without_the_coupling_eV": 2.07, "r²SCAN_gap_with_the_coupling_eV": 2.03, "valence_top_at": "near k = (0.23, 0.23, 0)", "conduction_bottom_at": "zone-boundary point k = (1, 0, 0)", "valence_spin_splitting_meV": 6, "conduction_spin_splitting_meV": 0, "conduction_spin_splitting_coefficient_α_eV_Å": "under 0.05"}, "ground_state": {"method": "r²SCAN+rVV10", "program": "dft", "energy_above_hull_meV_per_atom": 34, "magnetic_order": "none"}, "notes_on_the_results": {"notes": ["Without the coupling, neither edge is a threefold level that lies clear of the other bands, so no split-off energy is given.", "Spins at the valence edge: the band's two branches lie 6.2 meV apart. The edge is a valley away from the k-points at which time reversal makes them meet, so it has no linear coefficient.", "Spins at the conduction edge: the band's two branches lie within 1 meV of each other. Near the zone-boundary point k = (1, 0, 0) they have no splitting that is linear in k, or one with a coefficient under 0.05 eV Å. The fit gives about 0.016, which is too small to be resolved here.", "The remaining notes are on the crystal's structure and ground state.", "The crystal lies 34 meV per atom above another structure of this formula, a measured one (COD 1537523) in space group Fddd."]}, "run_times": {"this_property": ["r²SCAN single point, 2 runs (7 atoms): 6 s (45 k-points) and 11 s (6×6×6 k-mesh) on 4 vCPUs (AMD EPYC).", "r²SCAN single point with band energies, 3 runs (7 atoms, 45 k-points): from 8 s (bands at 21 k-points) to 14 s (bands at 61 k-points) on 4 vCPUs (AMD EPYC), summing to 31 s.", "r²SCAN+SOC single point with band energies (7 atoms, 45 k-points, with a search for the band edges over many further k-points): 25 s on 16 vCPUs (AMD EPYC).", "Together these used 9.9 vCPU-minutes."]}}